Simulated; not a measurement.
{"formula": "SrPt2In2", "space_group": "C2/m", "property": "plasma frequency and Fermi velocity", "method": {"name": "r²SCAN", "program": "The DFT code and BoltzTraP2 26.3.1", "known_error": "In our tests on 28 metals, its plasma frequencies missed the measured ones by 13% in the median and were mostly too high, most of all in the magnets Fe and FeSn, at 1.7 and 2.6 times the measured."}, "notes": ["BoltzTraP2 interpolated the bands from 1326 irreducible k-points. The sums over the Fermi surface are at 300 K, without spin–orbit coupling. The plasma frequency is Drude's, unscreened. All electrons are taken to have one mean free path λ, which isn't calculated. Correlations that make electrons heavier are left out."], "caution": "The crystal's structure or ground state is in some doubt; see the notes after the results.", "structure": {"cell": {"a": 10.568, "b": 4.476, "c": 5.298, "beta": 107.39}, "sites": [["Sr", "2a", 0, 0, 0], ["Pt", "4i", 0.2649, 0, 0.8536], ["In", "4i", 0.348, 0, 0.4147]], "relaxed_in": "r²SCAN", "starting_structure": "a calculated one, made by putting other elements into a structure from the Materials Project or the Crystallography Open Database and relaxing it with the learned potential PET-OMat"}, "values": {"plasma_frequency_eV": 4.42, "rms_fermi_velocity_1e5_m_per_s": 7.15, "resistivity_times_mean_free_path_1e-16_ohm_m2": 19.1, "lowest_plasma_frequency_eV": 2.88, "highest_plasma_frequency_eV": 5.2, "resistivity_times_mean_free_path_along_best_axis_1e-16_ohm_m2": 14.1, "resistivity_times_mean_free_path_along_worst_axis_1e-16_ohm_m2": 41.8}, "ground_state": {"method": "r²SCAN", "program": "dft", "energy_above_hull_meV_per_atom": 31, "magnetic_order": "none"}, "notes_on_the_results": {"notes": ["The plasma frequency is 5.20 eV along b, 4.83 at 6° from the normal to the ab plane and 2.88 at 6° from a, with a root mean square of 4.42. On their own k-mesh, these sums have 0.35 states per eV and atom at the Fermi level.", "The resistivity times λ is 14.1 × 10⁻¹⁶ Ω m² along b, 16.1 at 6° from the normal to the ab plane and 41.8 at 6° from a, with a harmonic mean of 19.1.", "The remaining notes are on the crystal's structure and ground state.", "The crystal lies 31 meV per atom above another structure of this formula, one from Alexandria in space group P2_1/m."]}, "run_times": {"this_property": ["r²SCAN single point with band energies (5 atoms, 360 k-points, bands at 184 k-points): 24 s on 4 vCPUs (Intel Xeon).", "r²SCAN single point with band energies, 4 runs (5 atoms, 360 k-points): from 8 s (bands at 1,326 k-points) to 13 s (bands at 472 k-points) on 16 vCPUs, summing to 41 s.", "BoltzTraP2, band interpolation and Boltzmann transport, 3 runs (5 atoms): from 7 s (3 bands, 184 irreducible k-points) to 11 s (4 bands, 1,326 irreducible k-points) on 4 vCPUs (Intel Xeon), summing to 25 s.", "Together these used 14 vCPU-minutes."]}}